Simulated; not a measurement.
{"formula": "Ni2CuIn", "space_group": "Pmmn", "property": "optical response and colour of a metal", "method": {"name": "r²SCAN", "program": "dft", "known_error": "In our tests on 21 metals, its reflectance near 633 nm missed the measured one by 4 percentage points in the median, but by 19 to 28 in copper, TiN and AuAl₂, and in an earlier test by 38 in VN."}, "notes": ["The spectrum is that of independent particles, without local fields or spin–orbit coupling. The free electrons' damping isn't calculated, but taken as 0.1 eV. The transitions between bands are smeared by 0.1 eV, and their lifetimes, which would smooth peaks and dips, are left out.", "A reflectance is a flat surface's at normal incidence, and the colour is that of its mirror reflection in daylight. They and ε are means over polarisations. The film is free-standing and has that mean ε, and the sunlight is AM1.5G. The sphere is far smaller than the wavelength, and a value for a range is a mean over photon energy.", "r²SCAN puts the filled d bands of Cu too high, so any transitions from them begin too low, in a true metal by some tenths of an eV.", "The lowest plasmon is taken as the first energy at which ε₁ rises through zero with an ε₂ under 2, or under 5 if that zero is sharp. The strongest peak of energy loss can lie far higher. Over 8 eV ε₁ often grazes zero, so the plasmon can be many eV wide, and another zero could have counted. Its energy hasn't been tested against measurement."], "caution": "The crystal's structure or ground state is in some doubt; see the notes after the results.", "structure": {"origin_choice": 2, "cell": {"a": 4.257, "b": 5.409, "c": 4.487}, "sites": [["Ni", "4e", 0.25, 0.5028, 0.1744], ["Cu", "2a", 0.25, 0.25, 0.7086], ["In", "2b", 0.25, 0.75, 0.6766]], "relaxed_in": "r²SCAN", "starting_structure": "a calculated one from the Alexandria database"}, "values": {"unscreened_plasma_energy_of_free_electrons_eV": 5.59, "least_unscreened_plasma_energy_over_polarisations_eV": 4.9, "polarisation_of_plasmon_and_onset": "along a", "lowest_plasmon_eV": 12.79, "interband_onset_eV": null, "reflectance_percent": {"450 nm": 50, "550 nm": 55, "633 nm": 58, "650 nm": 59}, "permittivity_at_633_nm": {"ε1": -5.7, "ε2": 17}, "interband_ε2": {"0.5 eV": 31, "0.75 eV": 29, "1 eV": 23, "1.25 eV": 20, "1.5 eV": 19, "2 eV": 16, "3 eV": 9.7, "5 eV": 7.8}, "plasmonic_quality_−ε1/ε2_at_633_nm": 0.34, "colour_CIELAB": {"L*": 79, "a*": 0, "b*": 5, "C*": 5}, "sunlight_absorbed_by_an_opaque_piece_percent": 38, "daylight_through_a_10_nm_film_percent": 30, "width_of_hyperbolic_range_eV": 0.0, "absorption_of_a_small_sphere_in_water_um2_per_um3": {"400 to 700 nm": 21, "700 to 1350 nm": 5.9}, "mean_interband_ε2_from_800_to_2500_nm": 24}, "ground_state": {"method": "r²SCAN", "program": "dft", "energy_above_hull_meV_per_atom": 52, "magnetic_order": "none"}, "notes_on_the_results": {"notes": ["The free electrons' plasma energy is 5.59 eV (6.0 along a, 4.9 along b and 5.8 along c). The plasmon is given for light polarised along a, where the crystal conducts best. That polarisation's ε₁ first rises through zero at 3.26 eV, but with an ε₂ of 8.5 that is too damped to count as a plasmon. The lowest zero that is sharp, or has little loss, is the plasmon at 12.79 eV.", "For light polarised along a, the ε₂ of the transitions between bands is already over 1 at 0.3 eV, the lowest energy that is looked at, so no onset is given. A clear window, in which it stays under 1 just above the plasmon, is looked for only where the plasmon lies under 5 eV.", "At 633 nm, by axis, ε is −5.9 + 13i along a, −1.4 + 16i along b and −9.8 + 21i along c. Depending on the polarisation, it reflects 58% along a, 52% along b and 65% along c, a contrast of 13 points.", "The absorption of a small sphere of it in water has no strong, clear peak between 0.5 and 5 eV, but rises to 59 μm² per μm³ by 5 eV. The sphere's plasmon needs ε₁ near −3.5 and a small ε₂.", "From 3.27 eV to 4.27 eV, ε₁ is negative for one polarisation and positive for another, and that is the widest of several such stretches. But to count as hyperbolic it has to be larger in size than ε₂ in both, and no such range is 0.05 eV wide. Within that stretch it comes nearest at 3.60 eV, where ε is 0.62 + 8.5i along a, −1.0 + 8.5i along b and −1.3 + 7.6i along c.", "The remaining notes are on the crystal's structure and ground state.", "Another structure of this formula, one from Alexandria in space group I4/mmm, lies 6 meV per atom below the crystal."]}, "run_times": {"this_property": ["r²SCAN single point with independent-particle optics (8 atoms, 588 k-points, 294-point k-mesh for the optics, 126 bands, k·p interpolation between the k-points): 1.9 min on 4 vCPUs (Intel Xeon)."]}}